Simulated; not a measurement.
{"formula": "Rb2P3", "space_group": "Fmmm", "property": "relaxed structure and formation energy", "method": {"name": "r²SCAN+rVV10", "program": "dft", "known_error": "On compounds with a large volume per atom in our tests, it missed measured formation enthalpies by 0.06 eV per atom and volumes by 1.7% on average. Its competing phases and elements may have used one too. Put on one zero, their energies agreed within 0.13 meV per atom in nine of ten, but about one magnetic run in fifty ended in another state."}, "notes": ["A learned potential took the relaxation's first steps, and DFT finished it. No distortion of lower symmetry was looked for, except any that an order of spins or orbitals brings, so the crystal may be unstable against one.", "The hull is built from a list of measured and predicted phases of these elements, in the same method. Most of those were relaxed by a learned potential and then loosely by DFT, which in a few left the potential's cell as it was.", "A label such as Rb1 counts that element's sites, in the structure's order.", "The formation energy is relative to bcc Rb and black P (measured enthalpies start from red P or else from white P, which lies higher)."], "caution": "Some of these results are doubtful; see the notes after them.", "values": {"formation_energy_eV_per_atom": -0.567, "energy_above_hull_meV_per_atom": 0, "cohesive_energy_eV_per_atom": 3.03, "band_gap_eV": 0.93, "gap_is_direct": true, "least_direct_gap_eV": 0.93, "density_g_per_cm3": 2.81, "volume_Å3_per_atom": 31.17, "magnetic_order": "none", "dimensions_of_bonding": 3, "is_polar": false, "nearest_neighbours_Å": {"P–P": 2.15, "Rb–P": 3.44}, "neighbours": {"Rb1": "8 P (4 at 3.53 and 4 at 3.59 Å)", "Rb2": "10 P (4 at 3.44, 2 at 3.46 and 4 at 3.52 Å)", "P1": "2 P at 2.16 Å (119° apart) and 6 Rb (2 at 3.46 and 4 at 3.59 Å)", "P2": "2 P at 2.15 and 2.16 Å (120° apart) and 6 Rb (2 at 3.44, 2 at 3.52 and 2 at 3.53 Å)"}, "lowest_mixture_of_other_formulas": [{"formula": "RbP", "space_group": "P2_12_12_1", "share_of_atoms": 0.5, "formation_energy_eV_per_atom": -0.534, "structure_is_by_analogy": true}, {"formula": "Rb3P7", "space_group": "P4_1", "share_of_atoms": 0.5, "formation_energy_eV_per_atom": -0.508, "structure_is_by_analogy": true}], "energy_above_that_mixture_meV_per_atom": -46}, "measured": ["Measured at an unlisted temperature: a = 9.010 Å, b = 9.641 Å and c = 14.629 Å (Zeitschrift für anorganische und allgemeine Chemie 553, 261, 1987; COD 1539581). The relaxed volume is 1.9% smaller. In the measured cell, the relaxed fractional coordinates put every atom within 0.02 Å of its measured place.", "Measured: volume 31.77 Å³/atom (diffraction)."], "structure": {"cell": {"a": 8.931, "b": 9.609, "c": 14.53}, "sites": [["Rb", "8f", 0.25, 0.25, 0.25], ["Rb", "8h", 0, 0.22, 0], ["P", "8i", 0, 0, 0.3508], ["P", "16n", 0.2083, 0, 0.4259]], "relaxed_in": "r²SCAN+rVV10", "before_relaxation": {"source": "a measured one from the Crystallography Open Database", "space_group": "Fmmm", "cell": {"a": 9.01, "b": 9.641, "c": 14.629}, "sites": [["Rb", "8f", 0.25, 0.25, 0.25], ["Rb", "8h", 0, 0.218, 0], ["P", "8i", 0, 0, 0.3519], ["P", "16n", 0.2068, 0, 0.4265]]}}, "notes_on_the_results": {"notes": ["Another structure of this formula, one built by analogy with a form of K₂P₃, in space group Fddd, lies 1 meV per atom above the crystal, which counts as a tie, and has nearly the same volume.", "The relaxed crystal is itself among the listed phases, one from the Materials Project, and the Materials Project or the COD lists a sample in its space group.", "No moments survive from a start with parallel spins.", "The band gap is direct, at the zone-boundary point k = (0, 1, 0). Here k is in the reciprocal axes of the conventional cell.", "At its size, the gap in r²SCAN+rVV10 is typically 20 to 40% too narrow, by our tests, and can be under half the real one."]}, "run_times": {"relaxation_and_ground_state": ["r²SCAN+rVV10 single point, 2 runs (10 atoms): 7 s (32 k-points, spin-polarised) and 14 s (147 k-points) on 4 vCPUs.", "r²SCAN+rVV10 relaxation (10 atoms, 75 k-points, 5 steps): 7 s on 16 vCPUs (AMD EPYC).", "r²SCAN+rVV10 single point with band energies (10 atoms, 32 k-points, bands at 65 k-points): 6 s on 16 vCPUs (AMD EPYC).", "r²SCAN+rVV10 single point with band energies (10 atoms, 32 k-points, bands at 19 k-points): 9 s on 4 vCPUs (AMD EPYC).", "Together these used 5.5 vCPU-minutes."]}}